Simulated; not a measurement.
{"formula": "Ca6Co(CN2)2N3", "space_group": "P2_12_12", "property": "band gap and magnetic moments under pressure", "method": {"name": "r²SCAN, from cells of slightly less and more volume with the shape and atoms relaxed, at 0 K", "program": "dft", "known_error": "In our tests of r²SCAN on nine mostly stiff crystals without moments, the gap's dE/d ln V was on average 1.0 eV from the measured one and its dE/dP 7 meV per GPa, though a soft crystal's error per GPa can be many times that, and those tests say nothing of a magnet's slopes."}, "notes": ["The remaining notes are on the crystal's structure and ground state.", "r²SCAN can choose the wrong magnetic order, or give one to a crystal that really has none."], "caution": "Some of these results are doubtful; see the notes after them.", "structure": {"cell": {"a": 9.373, "b": 13.94, "c": 3.589}, "sites": [["Ca", "4c", 0.0643, 0.3898, 0.4115], ["Ca", "4c", 0.1018, 0.8379, 0.0421], ["Ca", "4c", 0.2389, 0.5513, 0.9114], ["Co", "2a", 0, 0, 0.5593], ["C", "4c", 0.2112, 0.2175, 0.7186], ["N", "2b", 0, 0.5, 0.9116], ["N", "4c", 0.1136, 0.2571, 0.8879], ["N", "4c", 0.1725, 0.9408, 0.562], ["N", "4c", 0.1817, 0.6822, 0.4247]], "relaxed_in": "r²SCAN", "starting_structure": "a guess, made by putting other elements into another crystal's structure, and relaxing or resizing it with learned potentials"}, "values": {"gap_slope_with_pressure_meV_per_GPa": -11.6, "gap_slope_with_log_volume_eV": 0.71, "least_direct_gap_slope_with_log_volume_eV": 0.71, "log_moment_slope_with_log_volume": 0.02, "hydrostatic_bulk_modulus_GPa": 61.1}, "ground_state": {"method": "r²SCAN", "program": "dft", "energy_above_hull_meV_per_atom": 0, "band_gap_eV": 1.18, "magnetic_order": "antiferromagnetic"}, "notes_on_the_results": {"notes": ["With 2% less and more volume (steps of 0.02 in ln V), and the shape and atoms relaxed, in the same magnetic order, the pressure changes by +1.29 and −1.15 GPa, which is a bulk modulus of 61.1 GPa. Each 1% of volume changes a by 0.16%, b by 0.56% and c by 0.28%.", "The r²SCAN gap changes by −14 meV when squeezed and by +14 meV when stretched, so dE/d ln V is 0.71 eV and dE/dP is −11.6 meV per GPa.", "The gap stays direct, so the least direct gap has nearly the same slope.", "The integral of the spin density's size, which is 0.15 μB per atom, changes by −0.03% when squeezed and by +0.04% when stretched, so d ln m/d ln V is 0.02.", "A slope of under 1 eV in the volume is within the method's error, so even its sign is unsure.", "The remaining notes are on the crystal's structure and ground state.", "Without a U, the gap in r²SCAN of a compound with moments on an open d shell can be several times too narrow."]}, "run_times": {"this_property": ["r²SCAN relaxation in a fixed cell, 6 runs (64 atoms, 48 k-points, spin-polarised): from 2.2 min (4 steps) to 3.6 min (7 steps) on 16 vCPUs (AMD EPYC), summing to 17 min.", "r²SCAN single point with band energies, 3 runs (64 atoms, 48 k-points, bands at 20 k-points, spin-polarised): 1.9 to 2.5 min each on 16 vCPUs (AMD EPYC), summing to 6.3 min.", "Together these used 6.3 vCPU-hours."]}}